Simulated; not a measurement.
{"formula": "Bi2Te2Se", "space_group": "R-3m", "property": "point defect", "of": {"defect": "Se on Te's site"}, "method": {"name": "r²SCAN+rVV10 supercell at one k-point, searched from several starting structures in PBEsol, corrected for its size, and set against HSE06's band edges", "program": "VASP 6.6.1, with our DFT code for the band edges and the permittivity, and pydefect 0.10.1 for the correction", "known_error": "This sort of defect wasn't checked systematically, but donors' levels deeper than 0.1 eV were 0.4 eV from measured ones on average, and anion vacancies' 0.6 eV; formation energies were 0.5 eV off for Schottky and Frenkel pairs, nearly all in halides, and a like calculation of neutral oxygen vacancies was 0.8 eV off."}, "notes": ["Charges from +2 to −2 were calculated, in a supercell of 50 atoms whose images lie 11.4 Å apart. There, at one mean-value k-point, away from Γ, VASP relaxed 15 defect structures with PBEsol, and then, with r²SCAN+rVV10, the best at each charge that the defect held. A relaxation stops, often at its first step in the second functional, once it is predicted to gain under 4 meV more in the first or 8 meV in the second, and that gain is counted. One that runs out of steps may have up to 50 meV left. The size correction (after Kumagai and Oba) uses a static permittivity of 18 to 83 by axis.", "An electron that might trap itself beside it wasn't sought. Only the nearest neighbours are listed, so longer bonds may be left out.", "The remaining notes are on the crystal's structure and ground state.", "The ground state's two gaps alone don't show whether spin–orbit coupling has inverted the bands.", "Without spin–orbit coupling, the gap in r²SCAN+rVV10 of a compound of Pb, Bi or Po can be far wider than the real one, as it is in PbTe and Bi₂Te₃.", "With spin–orbit coupling a gap in r²SCAN+rVV10 is usually too narrow, unless the bands are inverted, so it needn't be nearer the real one than the gap without."], "caution": "Some of these results are doubtful; see the notes after them.", "values": {"host_band_gap_eV": 0.71, "stable_charges": [0], "transition_levels": [], "formation_energy_with_fermi_level_at_valence_band_top_eV": {"0": 0.01}, "formation_energy_with_fermi_level_in_mid_gap_eV": 0.01, "growth_for_these_energies": {"favours_the_defect": "most", "chemical_potentials_from_elements_at_0_K_eV": {"Se": -0.23, "Te": 0.0}, "in_equilibrium_with": ["solid Bi₂Se₃ from the Materials Project"]}, "opposite_growth": {"chemical_potentials_from_elements_at_0_K_eV": {"Se": -0.39, "Te": 0.0}, "in_equilibrium_with": ["solid Bi₂Te₃ from the Materials Project"], "adds_to_formation_energy_eV": 0.15}}, "structure": {"cell": {"a": 4.303, "c": 30.935}, "sites": [["Bi", "6c", 0, 0, 0.3931], ["Te", "6c", 0, 0, 0.2168], ["Se", "3a", 0, 0, 0]], "relaxed_in": "r²SCAN+rVV10", "starting_structure": "a calculated one from the Materials Project"}, "ground_state": {"method": "r²SCAN+rVV10", "program": "our DFT code", "energy_above_hull_meV_per_atom": 0, "magnetic_order": "none"}, "notes_on_the_results": {"notes": ["Aligned by the mean electrostatic potential, HSE06's valence-band top lies 0.15 eV below r²SCAN+rVV10's, and its conduction-band bottom 0.04 eV above r²SCAN+rVV10's, whose gap is 0.51 eV with the supercell's settings. These values leave out spin–orbit coupling, which narrows the ground state's gap by 0.31 eV. Unless it is said below, a deep level stays put while those edges move, so its depth changes by that edge's shift.", "The defect is neutral at every Fermi level, with no level in the gap.", "At a charge of 0, it has 3 Bi at 2.86 Å, where Te had 3 Bi at 3.04 Å, and lies 0.3 Å off the site.", "With the Fermi level at the valence-band top, the formation energy is 1.72 eV at a charge of +2. By these runs that charge is never stable, and in a larger cell the defect may not keep it."]}, "run_times": {"this_property": ["Our DFT code, r²SCAN single point, 2 runs (5 atoms): 3 s (64 k-points) and 4 s (338 k-points) on 4 vCPUs (AMD EPYC).", "Our DFT code, r²SCAN single point with band energies, 3 runs (5 atoms): from 6 s (147 k-points, bands at 3 k-points) to 7 s (147 k-points, bands at 88 k-points) on 4 vCPUs (AMD EPYC), summing to 19 s.", "Our DFT code, HSE06 single point with band energies (5 atoms, 100 k-points, bands at 4 k-points): 6.5 min on 16 vCPUs (AMD EPYC).", "Our DFT code, r²SCAN DFPT Γ-point phonons, permittivity and Born charges with their ground state (5 atoms, 338 k-points, further k-points of its own for the field's response): 79 s on 16 vCPUs (AMD EPYC).", "pydefect, finite-size charge corrections, 14 runs: 2 to 4 s each on 4 vCPUs (AMD EPYC), summing to 43 s.", "Its runs, timed or not, include those on the perfect crystal, and any on an element, but not those behind its hull of competing phases."]}}